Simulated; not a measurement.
{"film": "amorphous In–Ga oxide (In:Ga = 1:1)", "defect": "an oxygen vacancy", "series": "Oxygen vacancies in amorphous In–Ga oxide (In:Ga = 1:1), from site to site", "method": "Plane-wave PAW DFT in our DFT code, at the one k-point (¼, ¼, ¼) and at the film's own fixed lattice. r²SCAN found the structures, with the middle of a smooth cutoff at 330 eV in the searches and then at 540 eV. HSE06, DD-PBE0 and HISS are single points at those structures, at 510 eV. DD-PBE0 has 1/ε∞ = 0.275 of exact exchange, by the film's calculated ε∞, and HISS is a double range-separated hybrid. An even number of electrons was relaxed without spin, and then tested for a lower magnetic state in r²SCAN, but in the hybrids only at saddles with a narrow gap. \"HSE06, relaxed\" is no single point, but has each structure converged again in HSE06. At each charge DFT relaxed starting structures about the site, and for a full shell that stayed there a learned potential proposed more. The lowest form at the site was taken, which needn't be the lowest in the cell. Where hops were searched, it then settled, step by step, into any lower minimum that it reaches with its electrons kept, either over less than 0.2 eV or, if that minimum is no hop away, by a way no higher than its lowest hop. Values are for the settled form unless they say otherwise. A vacancy lies at that O site of the perfect film which is left over when all O are matched to those by the least movement, so it can move while trapped electrons stay on some of the same metals. An ionised one often settles at another site, and its main level then includes that move. Annealing, which wasn't done, would let an ionised one find lower sites and the glass close up further about it, and so raise its levels. A formation energy has the Fermi level at the conduction edge, counts O from ½O₂ and H from ½H₂ at rest, and has Kumagai and Oba's correction for a charge's images. A level (q/q′) is the Fermi level at which those charges tie. Levels are counted from the same method's conduction edge in the perfect cell, with its atoms at rest, so a negative one is in the gap and a positive one in the band. That edge is at Γ, from a 2×2×2 mesh. Electrons that spread over more than a quarter of the atoms are the band's, and give no value. Atoms' shares and charges, lengths and harmonic wavenumbers are r²SCAN's. A free energy adds the ideal gas and three modes for each atom that comes or goes, and no other change in the film's vibrations or edges. To see whether the glass itself had relaxed, each full shell's form was undone, with any missing O put back in the best of up to 25 holes. A form one hop away wasn't, and may include such a gain. It's the end of one of the lowest few hops, and others may end lower. In, Ga and Zn count as bonded to O within 2.65, 2.35 and 2.5 Å, and to H within 2.45, 2.2 and 2.25. A bond to O is broken or made if it passes that by 0.15 Å on both sides. Coordinates are in Å from the O, the vacant site, the H or the middle of two H.", "film's_making": "The film is modelled by 8 cubic, periodic and stoichiometric cells of 180 atoms, with no surface and no hydrogen of their own. A learned potential cooled each from a melt, at 10 K/ps from 1,900 to 700 K, at no pressure. r²SCAN relaxed the cells to zero pressure, though a cube keeps a shear stress of about 1 GPa, and aged them: it put a vacancy (neutral, and +2) or a proton at each O, or a hydride beside each metal atom, relaxed, undid that and relaxed again, and kept any form that was over 0.04 eV lower with no O–O or metal–metal bond. A wider search can still find lower ones. A sputtered or ALD film isn't made so, and its structure may differ.", "known_errors": "At 34 sites r²SCAN's search was repeated with twice the effort and another seed. Of their 60 forms, 49 kept their energy within 0.05 eV. Seven came out lower, by up to 0.4 eV (about 30% of r²SCAN's gap), and four higher, by up to 0.75. Forms in five compositions were relaxed again in cells eight times as large, in r²SCAN at the lower cutoff and with no new search. Some bare vacancies then gave their electrons to the band, and fell by 0.4 to 1.5 eV (30% of r²SCAN's gap or more), so the small cell can hold forms that a film wouldn't. They were all three neutral ones whose filled level lay within 0.3 eV of the conduction edge, three of 13 from there to 0.7, and seven of nine at +1 within 0.6, but none of 13 deeper forms. With electrons kept at the defect, 39 levels moved by 0.05 eV (root mean square; 4% of that gap), and 81 formation energies by 0.06, but 20 others, in which more than five atoms move over 0.5 Å, by 0.18 (15%). At the same structures, 16 r²SCAN levels differed in VASP by 0.04 eV, and 40 formation energies by 0.07 (root mean squares; 3 and 5% of the gap). From each method's conduction edge, 29 levels lay on average 0.57 eV higher in r²SCAN than in the RPA with G₀W₀'s edge, and 0.40 higher in HSE06 (19 and 14% of G₀W₀'s gap). DD-PBE0's and HISS's differed from the RPA's by 2 and 5% of it (root mean squares), though their gaps are 17% wider. Where the ionised vacancy barely stays at its site, how far it settles depends on the search. ", "lab_check": "We found no measured thermodynamic level or formation energy of this defect in an amorphous film, so those and their trends with composition are unchecked. In crystalline ZnO, each method makes the vacancy deep, with no stable +1 charge, as is observed. Its filled level's depth there was 32% (1.0 eV) less than its absorption peak's energy in HSE06, which misses our bar of 0.8 eV, and 9 to 11% less in DD-PBE0 and HISS. With no bar set, 53 neutral vacancies' filled levels in amorphous InGaZnO₄ were compared with the mean optical depths of states in two sorts of transistor, which were put down to vacancies only by comparison with DFT. On average HSE06's were 17 and 31% too shallow, DD-PBE0's 36 and 13% too deep, and HISS's within 15%. HSE06's gap of amorphous InGaZnO₄ is 21% under measured ones, and DD-PBE0's and HISS's are 8 to 9% over.", "cell": {"atoms": "In36 Ga36 O108", "side_Å": 13.14, "film's_density_g/cm³": 6.02}, "site": "cell 1, site 124 (In2Ga), an O that was chosen at random, apart from its cell's others, but its defect then led to a lower form of the cell, in which it needn't be a typical one", "that_O_in_the_perfect_film": {"its_metals_(and_how_many_O_each_has)": "Ga at 1.91 Å (4 O), In at 2.09 Å (5 O), In at 2.26 Å (5 O)", "Bader_charge_e": -1.3, "electron's_potential_energy_over_the_mean_at_O_eV": 0.13, "atoms_within_3.5_Å_xyz": "O 0.00 0.00 0.00; Ga -1.26 -0.50 -1.35; In 2.09 0.04 -0.10; In 0.03 -0.27 2.24; O 1.79 -1.32 1.77; O -1.17 1.39 2.42; O -2.05 1.03 -1.98; O -2.43 -1.78 -0.55; O -0.31 -1.32 -2.82; Ga -1.39 -2.81 0.57; O 2.56 -1.85 -0.74; O -1.23 -2.01 2.26; Ga -0.89 2.54 -1.93; O 0.20 -3.35 -0.05; O 0.36 1.62 -3.06; O 2.27 1.55 2.14"}, "cell's_gap_eV": {"r²SCAN": 1.64, "HSE06": 2.69, "DD-PBE0": 3.63, "HISS": 3.68, "HSE06, relaxed": 2.71}, "calculated_static_permittivity_in_the_correction": 12.9, "charges": [{"charge": "+2", "starting_structures": "30, of which 4 went to another place or bonding", "film's_change": {"furthest_move": "O by 1.85 Å", "move_over_0.5_Å": "8 O, 2 Ga and 2 In", "bonds_broken": "6 In–O and 3 Ga–O", "bonds_made": "6 In–O and 2 Ga–O"}, "atoms_within_3.5_Å_xyz": "O 1.22 -0.87 1.22; O 0.68 1.45 -1.26; In 2.05 0.29 -0.27; In -0.10 -0.49 2.72; O -1.16 1.28 2.32; Ga -0.91 2.39 -1.60; Ga -2.02 -0.88 -2.12; O -1.98 0.95 -2.23; Ga 1.71 -2.62 0.56; O 0.19 -3.18 -0.31; Ga -1.42 -2.84 0.46; O -2.56 -1.91 -0.67; O 2.75 -1.67 -0.74; O -0.40 -1.42 -2.97; O -1.39 -2.18 2.18", "formation_energy_eV": {"r²SCAN": 2.59, "HSE06": 2.82, "DD-PBE0": 3.67, "HISS": 3.94, "HSE06, relaxed": 2.9}, "of_which_the_images'_correction_in_r²SCAN_eV": 0.14, "a_lower_form_one_hop_away": {"hop": "the vacancy moves", "barrier_in_r²SCAN_eV": 0.81, "formation_energy_eV": {"r²SCAN": 1.98, "HSE06": 2.26, "DD-PBE0": 3.12, "HISS": 3.49, "HSE06, relaxed": 2.32}}}, {"charge": "+1", "starting_structures": "4, of which 1 gave electrons to the conduction band", "trapped_electrons": {"of_the_highest_filled_level": "In with 4 O has 46% (and gains 0.53 e)"}, "film's_change": {"furthest_move": "Ga by 1.25 Å", "move_over_0.5_Å": "3 Ga, 2 In and 4 O", "bonds_broken": "3 In–O and 4 Ga–O", "bonds_made": "5 In–O and 4 Ga–O"}, "trapped_electrons'_Kohn–Sham_level_eV": {"r²SCAN": -0.7, "HSE06": -1.21, "DD-PBE0": -2.06, "HISS": -1.79, "HSE06, relaxed": -1.26}, "formation_energy_eV": {"r²SCAN": 3.17, "HSE06": 3.14, "DD-PBE0": 3.56, "HISS": 3.8, "HSE06, relaxed": 3.18}, "of_which_the_images'_correction_in_r²SCAN_eV": 0.06}, {"charge": "0", "starting_structures": "32", "trapped_electrons": {"of_the_highest_filled_level": "In with 3 O has 36% (and gains 0.92 e), In with 4 O has 9% (and gains 0.23 e)", "closest_of_those_metals": "In–In at 2.93 Å, against 3.13 in the perfect film"}, "film's_change": {"furthest_move": "Ga by 1.11 Å", "move_over_0.5_Å": "1 Ga, 1 O and 1 In", "bonds_broken": "1 In–O and 1 Ga–O", "bonds_made": "1 In–O and 1 Ga–O"}, "atoms_within_3.5_Å_xyz": "In 1.83 0.21 -0.12; In 0.22 -0.22 2.28; O -1.19 1.31 2.29; Ga -2.04 -0.86 -2.08; O 1.86 -1.48 1.94; Ga -1.36 -2.74 0.54; O -2.15 0.97 -2.06; O -1.19 -1.91 2.21; O -2.54 -1.89 -0.59; O 0.26 -3.22 -0.10; Ga -0.93 2.44 -1.95; O -0.45 -1.39 -2.94; O 2.79 -1.66 -0.59; O 0.35 1.56 -3.03", "trapped_electrons'_Kohn–Sham_level_eV": {"r²SCAN": -0.82, "HSE06": -1.36, "DD-PBE0": -2.19, "HISS": -1.87, "HSE06, relaxed": -1.38}, "formation_energy_eV": {"r²SCAN": 3.04, "HSE06": 2.82, "DD-PBE0": 2.87, "HISS": 3.23, "HSE06, relaxed": 2.82}}], "level_(+2/0)_from_the_conduction_edge_eV": {"r²SCAN": 0.22, "HSE06": 0.0, "DD-PBE0": -0.4, "HISS": -0.36, "HSE06, relaxed": -0.04}, "that_level_with_the_lower_forms_one_hop_away_eV": {"r²SCAN": 0.53, "HSE06": 0.28, "DD-PBE0": -0.13, "HISS": -0.13, "HSE06, relaxed": 0.25}, "stable_charge_at_the_conduction_edge,_before_any_hop": {"r²SCAN": "+2", "HSE06": "0", "DD-PBE0": "0", "HISS": "0", "HSE06, relaxed": "0"}, "those_methods_agree_on_it": false, "levels_with_every_charge_at_the_chosen_site_eV": {"(+2/+1)": {"r²SCAN": 0.58, "HSE06": 0.32, "DD-PBE0": -0.1, "HISS": -0.15, "HSE06, relaxed": 0.28}, "(+1/0)": {"r²SCAN": -0.13, "HSE06": -0.33, "DD-PBE0": -0.7, "HISS": -0.57, "HSE06, relaxed": -0.36}}, "correlation_energy_U_there,_the_second_electron's_level_less_the_first's_eV": {"r²SCAN": -0.71, "HSE06": -0.65, "DD-PBE0": -0.59, "HISS": -0.42, "HSE06, relaxed": -0.64}, "notes": ["Adding this defect and undoing it lowered the cell by 1.02 eV in r²SCAN, so the search began again from the lower cell, in which the chosen O may have moved, and all values are counted from that.", "At charge +2, the film doesn't go back once the defect is undone, but in r²SCAN stays 0.60 eV over where it began.", "In HSE06 and relaxed HSE06, the other charge is the stable one after that hop."], "note_on_the_runs": "A run of rough relaxations has up to four, with the time of all and the steps of the longest.", "run_times": ["rough r²SCAN relaxations of a search, in our DFT code, 107 runs (179 to 180 atoms): 65 to 1,077 s each on 8 vCPUs (AMD EPYC, Intel Xeon).", "relaxations with a learned potential, and not DFT, 6 runs (179 atoms): 6 to 9 s each on one shared H100.", "r²SCAN relaxation and single point, in our DFT code, 6 runs (179 to 180 atoms): 191 to 801 s each on 8 vCPUs (AMD EPYC, Intel Xeon).", "single points in HSE06, DD-PBE0, HISS, with the search for lower states, in our DFT code (179 atoms): 63 s on one H100.", "HSE06 relaxation and single point, in our DFT code (179 atoms): 25 s on one H100.", "rough r²SCAN relaxations of a search, in our DFT code, 10 runs (179 to 180 atoms): 191 to 2,105 s each on 4 vCPUs (AMD EPYC, Intel Xeon).", "single points in HSE06, DD-PBE0, HISS, with the search for lower states, in our DFT code, 2 runs (179 atoms): 1,080 to 6,671 s each on 16 vCPUs (Intel Xeon).", "HSE06 relaxation and single point, in our DFT code, 2 runs (179 atoms): 1,035 to 1,554 s each on 16 vCPUs (AMD EPYC, Intel Xeon).", "the molecule O₂ in each method, in our DFT code (2 atoms): 256 s on 8 vCPUs (AMD EPYC).", "r²SCAN force constants by finite differences, in our DFT code (180 atoms): 170 s on 8 vCPUs (AMD EPYC).", "rough r²SCAN relaxations of a search, in our DFT code (180 atoms): 9 s on one H200.", "single points in HSE06, DD-PBE0, HISS, with the search for lower states, in our DFT code (180 atoms): 37 s on one H200.", "HSE06 relaxation and single point, in our DFT code (180 atoms): 20 s on one H200.", "single points in r²SCAN, HSE06, DD-PBE0, HISS, with the search for lower states, in our DFT code (180 atoms): 128 s on one H200.", "single points in HSE06, with the search for lower states, in our DFT code (180 atoms): 41 s on one H100.", "r²SCAN relaxation and single point, in our DFT code (180 atoms): 14 s on one H200."]}